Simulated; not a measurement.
{"material": "amorphous Ta₅₄Ge₂₆Ti₂₀ oxide", "nominal_atomic_percent": {"Ge": 7.95, "O": 69.42, "Ta": 16.51, "Ti": 6.12}, "how_its_cells_were_made": "The learned potential PET-MAD-S 1.6 cooled 6 melts of about 99 atoms (starting temperature 3900 to 4400 K) at 85 to 97 K/ps, with its pressure corrected to DFT's, to 45% of their starting temperature, and then to 300 K in a few ps. VASP, in r²SCAN+rVV10 without spin, then relaxed each glass's atoms and volume at 0 K. Springs kept the hot anions from pairing. So fast a quench leaves more disorder than a real glass has, and the composition may really crystallise or unmix.", "cell": "Number 4 of 6. One cell's values scatter about the glass's.", "atoms_in_the_cell": {"Ge": 8, "O": 68, "Ta": 16, "Ti": 6}, "structure": {"method": "A learned potential's quench, last relaxed in r²SCAN+rVV10 by our DFT code.", "cubic_cell_side_angstrom": 11.02, "positions_angstrom": {"Ge": [[9.85, 3.7, 4.56], [2.2, 7.13, 7.1], [7.4, 5.55, 4.94], [1.74, 2.35, 8.14], [0.98, 9.82, 4.15], [1.34, 4.48, 6.14], [5.8, 8.57, 2.69], [10.94, 3.03, 10.78]], "O": [[6.2, 9.31, 6.45], [3.1, 3.9, 2.63], [10.62, 10.8, 3.81], [3.36, 8.57, 6.95], [2.35, 10.5, 3.34], [10.13, 4.27, 9.9], [3.0, 3.96, 5.75], [10.15, 10.14, 9.63], [7.77, 4.2, 8.41], [1.86, 6.26, 1.36], [5.8, 7.22, 1.5], [6.8, 9.59, 9.72], [0.88, 8.12, 7.98], [1.19, 3.62, 0.72], [7.95, 3.9, 0.51], [8.55, 6.35, 0.43], [1.66, 5.2, 4.1], [4.56, 10.62, 8.08], [4.32, 8.06, 10.24], [0.08, 3.35, 5.71], [3.29, 2.01, 8.8], [6.77, 2.5, 2.66], [5.57, 4.45, 1.43], [1.61, 1.11, 6.94], [9.89, 2.0, 0.63], [7.38, 5.67, 3.15], [1.64, 0.16, 0.63], [1.98, 10.42, 8.94], [3.82, 6.47, 2.93], [10.69, 6.05, 2.14], [5.75, 2.07, 6.42], [10.66, 3.61, 3.01], [1.36, 3.97, 7.89], [5.47, 5.83, 5.04], [5.01, 3.39, 4.02], [6.01, 1.81, 0.54], [0.89, 6.14, 6.46], [0.75, 8.22, 3.48], [8.62, 2.44, 4.59], [6.5, 5.78, 10.19], [4.4, 9.17, 1.83], [2.96, 6.34, 8.48], [8.69, 9.38, 4.83], [6.54, 0.5, 4.72], [9.32, 6.63, 8.8], [4.09, 1.02, 2.23], [8.45, 0.64, 2.19], [4.95, 4.55, 8.21], [0.01, 7.82, 10.7], [2.16, 8.62, 1.15], [7.52, 0.27, 7.5], [5.49, 7.25, 7.88], [7.33, 7.08, 5.89], [3.94, 0.08, 5.73], [8.91, 9.01, 7.87], [3.38, 6.6, 5.68], [3.78, 2.87, 0.26], [6.01, 2.19, 8.98], [9.17, 5.25, 5.0], [3.9, 5.8, 10.99], [6.97, 4.02, 5.8], [5.27, 8.43, 4.32], [8.06, 0.98, 10.28], [0.6, 1.84, 9.53], [9.97, 9.07, 1.76], [7.34, 9.24, 2.52], [4.32, 10.88, 10.72], [1.36, 9.75, 5.84]], "Ta": [[9.02, 10.09, 2.99], [1.09, 4.68, 2.35], [8.5, 5.25, 9.82], [0.41, 7.71, 1.65], [10.41, 8.16, 9.0], [2.68, 10.51, 6.99], [6.72, 2.39, 4.61], [4.67, 6.13, 9.28], [3.59, 7.21, 1.2], [5.08, 7.53, 6.02], [7.93, 2.01, 0.93], [4.75, 2.84, 2.0], [6.99, 5.67, 1.31], [8.19, 10.62, 9.04], [4.6, 1.7, 10.12], [3.72, 4.97, 4.28]], "Ti": [[3.09, 10.6, 1.74], [0.82, 11.02, 10.11], [6.26, 3.48, 7.69], [7.93, 8.78, 6.27], [4.95, 9.6, 9.58], [5.68, 0.21, 6.36]]}}, "density": {"method": "The volume that VASP's r²SCAN+rVV10 gave after the learned potential's quench.", "known_error": "It was 4% from the measured density (root mean square) in 45 oxide glasses and dense films.", "g_per_cm3": 6.02}, "thermal_conductivity": {"method": "Calculated by the harmonic theory of Allen and Feldman, in r²SCAN+rVV10 without spin, by our plane-wave PAW DFT code. That relaxed the cell's atoms again at its volume, to 0.003 eV/Å, and found its force constants by perturbation theory, at 500 eV and Γ. They were interpolated to 4×4×4 wavevectors, with the long-ranged forces of the Born charges. A mode's diffusivity sums its couplings to the others by the heat flux, and we gave that sum's delta function a Gaussian's standard deviation of 1.1 meV, which is four spacings of the lower half of the modes. The modes have Bose–Einstein statistics, and the structure is frozen at every temperature. Anharmonicity, the long free paths of sound waves, any electrons' heat and a film's interfaces are left out.", "known_error": "It usually reads low, and it failed its check on films. For about 55 bulk oxide glasses at room temperature, it gave a median 0.8 of the measured value, and 0.65 to 1.1 for eight in ten. About a quarter of those were measured as diffusivities, which we multiplied by our own heat capacities. For 19 oxide and nitride films the median was 0.8 too, but that range was 0.5 to 1.6, and it predicted the changes between one laboratory's films no better than assuming none. In–Zn and In–Ga–Zn oxides read 0.45 to 0.75, and no oxide of Hf or Zr could be checked. Other temperatures are nearly unchecked, and the cold values can be much lower still, as Si₃N₄'s was at 100 K.", "at_300_k_w_per_m_k": 0.68, "along_x_y_and_z_at_300_k_w_per_m_k": [0.702, 0.657, 0.681], "by_temperature_w_per_m_k": {"100 K": 0.356, "150 K": 0.478, "200 K": 0.566, "250 K": 0.631, "300 K": 0.68, "400 K": 0.746, "500 K": 0.785, "600 K": 0.809}}, "dielectric_response": {"method": "Perturbation theory in r²SCAN+rVV10 by our DFT code, on a shifted 2×2×2 mesh, with the ions' part from the harmonic modes at Γ. One soft mode can dominate that part in a cell.", "known_error": "These weren't themselves checked against measurements. In 356 oxide cells both constants were a median 2% above those of a method in VASP, whose static constant erred by about 25% against measured oxides. That one was 1.6 to 1.8 times too high for five of nine films with much La or Zr, and only 0.4 to 0.6 of the four highest measured constants, those of Nb₂O₅, SrTa₂O₆, LaLuO₃ and a bismuth borate.", "electronic_dielectric_constant": 4.04, "static_dielectric_constant": 15.1, "mean_born_charges_e": {"Ge": 4.01, "O": -2.31, "Ta": 6.04, "Ti": 4.78}}, "run_times": ["r²SCAN+rVV10 relaxation, perturbation theory with a field and Allen–Feldman sums in our DFT code (98 atoms): 528 s on 16 vCPUs (AMD EPYC)."]}